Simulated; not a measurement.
{"formula": "Ba2SnVO6", "space_group": "I4/mmm", "property": "electronic permittivity and Born charges", "method": {"name": "HSE06 perturbation theory, with the ions held, on the structure from r²SCAN+U (U = 1 eV on V), in its magnetic order and averaged over that order's domains", "program": "dft", "known_error": "In our tests of HSE06 on 15 magnetic insulators, beside four in which it gave no value or didn't finish, the electronic permittivity was typically 6% from the measured one, and no crystal's mean error was much over 10%, except in two compounds of Eu, whose values were 20 and 51% too high."}, "notes": ["The indices and the reflectance, at normal incidence, hold well below the gap and above the vibrations, and the polarisability is by Clausius and Mossotti's relation. A single permittivity is a mean over directions, and the single index and the reflectance follow from the mean electronic permittivity. The principal indices are listed lowest first, and the birefringence is their spread.", "Tensors have x along a and y in the plane of a and b, and a Born tensor is that of the atom at its site's listed position, with a row for each direction of the field. An element's sites are numbered in the structure's order.", "The structure's stability wasn't tested in HSE06.", "The values leave out spin–orbit coupling.", "The remaining notes are on the crystal's structure and ground state.", "r²SCAN+U can choose the wrong magnetic order, or give one to a crystal that really has none.", "A U can give moments to a compound with one d electron that really has none, as it does the metal SrVO₃, and VO₂, whose ions really pair."], "caution": "Some of these results are doubtful; see the notes after them.", "structure": {"cell": {"a": 5.768, "c": 7.969}, "sites": [["Ba", "4d", 0, 0.5, 0.25], ["Sn", "2a", 0, 0, 0], ["V", "2b", 0, 0, 0.5], ["O", "4e", 0, 0, 0.2656], ["O", "8h", 0.2523, 0.2523, 0]], "relaxed_in": "r²SCAN+U (U = 1 eV on V)", "starting_structure": "a calculated one from the Alexandria database"}, "values": {"electronic_permittivity": 4.77, "refractive_index": 2.18, "principal_refractive_indices": [2.154, 2.154, 2.239], "birefringence": 0.085, "reflectance_below_the_gap": 0.138, "electronic_polarisability_Å3_per_formula_unit": 17.6, "electronic_permittivity_tensor": [[4.64, 0, 0], [0, 4.64, 0], [0, 0, 5.01]], "born_charges_e": [{"site": "Ba", "mean": 2.77, "tensor": [[2.73, 0, 0], [0, 2.73, 0], [0, 0, 2.85]]}, {"site": "Sn", "mean": 5.34, "tensor": [[5.15, 0, 0], [0, 5.15, 0], [0, 0, 5.73]]}, {"site": "V", "mean": 5.72, "tensor": [[5.26, 0, 0], [0, 5.26, 0], [0, 0, 6.64]]}, {"site": "O1", "mean": -2.95, "tensor": [[-1.94, 0, 0], [0, -1.94, 0], [0, 0, -4.96]]}, {"site": "O2", "mean": -2.68, "tensor": [[-3.0, -1.06, 0], [-1.06, -3.0, 0], [0, 0, -2.03]]}]}, "ground_state": {"method": "r²SCAN+U", "program": "dft", "energy_above_hull_meV_per_atom": 86, "magnetic_order": "antiferromagnetic"}, "notes_on_the_results": {"notes": ["Where the gap without exact exchange is narrow or closed, as it is here, HSE06's electronic permittivity can be far off."]}, "run_times": {"this_property": ["HSE06 single point (20 atoms, 32 k-points, spin-polarised): 3.1 min on 16 vCPUs (Intel Xeon).", "HSE06 DFPT permittivity and Born charges with their ground state (20 atoms, 32 k-points, further k-points of its own for the field's response, spin-polarised): 4.1 min on 32 vCPUs (Intel Xeon).", "Together these used 3.0 vCPU-hours."]}}